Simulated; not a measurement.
{"material": "amorphous Zn₆₅Ge₂₃Ga₁₂ oxide", "family": "amorphous oxide semiconductors", "design": {"base": "Zn", "second": "Ge", "second_percent": 23, "third": "Ga", "third_percent": 12, "fourth": null, "fourth_percent": 0}, "nominal_atomic_percent": {"Ga": 5.24, "Ge": 10.04, "O": 56.33, "Zn": 28.38}, "method": "One cell of this glass, which learned potentials quenched from the melt and DFT then relaxed. One cell's values scatter about the glass's. Springs kept the hot anions from pairing. So fast a quench leaves more disorder than a real glass has, and the composition may really crystallise or unmix. VASP then calculated the cells in r²SCAN+rVV10 at one k-point, without spin. A cell counts as relaxed if no force is over 0.15 eV/Å. A learned potential proposes how the ions follow a strain or a field, and directions in which it slides are pinned. That can leave one cell's modulus a fifth too high. The moduli are Voigt's averages, an upper bound. Neighbours are counted within 1.32 times the cation's usual distance to its three nearest anions, and their means are over the cations. The mean bond length averages each kind of bond's median. The formation energy is from the elements' crystals and molecules, whose runs had their own cutoff and k-meshes, with no correction. The electrons' responses are plain r²SCAN's. ε∞ is from our DFT code, by perturbation theory on a 3×3×3 mesh, with the cells as VASP had relaxed them. The ions' part of κ is VASP's, with Born charges from a finite field at one k-point. The spectrum is VASP's, of independent electrons on a 3×3×3 mesh, with the empty bands raised by HSE06's shift. Tauc's line is fitted where α is 30,000 to 200,000 per cm, and no gap is given where it ends well below the cells' lowest transitions. The index is at 633 nm, from our DFT code's ε∞, with that spectrum's dispersion.", "check_against_measurements": {"summary": "Against measurements on dense films and bulk glasses of oxides and oxynitrides, this method's mean error, and its root-mean-square error in a change, were: density 1% low and 5% (45 cases); Young's modulus 18% low and 21% (29 cases); index 1% high and 3% (34 cases); dielectric constant κ 3% low and 37% (76 cases); Tauc gap 13% low and 23% (31 cases, and 1 with no value). Over amorphous materials of all sorts, they were 1% high and 2% for 50 bond lengths, and 1% high and 13% for 53 coordination numbers. No formation energy or thermal conductivity was compared. Those cases had ε∞ from VASP's finite field at one k-point, so the index and κ with our DFT code's ε∞ haven't been compared with measurements.", "properties": {"density": {"bar": "met", "least_change_taken_as_resolved": "12%"}, "Young's modulus": {"bar": "missed, with an error in a change of 21% (23% among films), against a bar of 11% and 64% for predicting no change", "least_change_taken_as_resolved": "26%"}, "refractive index": {"bar": "missed, with an error in a change of 4.1% among films, against a bar of 3.5% and 19% for predicting no change", "least_change_taken_as_resolved": "7%"}, "dielectric constant κ": {"bar": "missed, with an error in a change of 37% (45% among films), against a bar of 15% and 90% for predicting no change", "least_change_taken_as_resolved": "57%"}, "mean bond length": {"bar": "missed, with an error in a change of 2.7% among films, against a bar of 2% and 22% for predicting no change", "least_change_taken_as_resolved": "4%"}, "mean coordination number": {"bar": "missed, with an error in a change of 13% (15% among films), against a bar of 10% and 69% for predicting no change", "least_change_taken_as_resolved": "17%"}}}, "atoms_in_the_cell": {"Ga": 6, "Ge": 10, "O": 58, "Zn": 29}, "density_g_per_cm3": 5.163, "youngs_modulus_gpa": 82.051, "mean_coordination": 4.267, "mean_bond_length_angstrom": 1.932, "formation_energy_ev_per_atom": -1.696, "static_dielectric_constant": 10.971, "refractive_index": 1.958, "bulk_modulus_gpa": 85.414, "shear_modulus_gpa": 30.618, "electronic_dielectric_constant": 3.691, "hse06_gap_between_levels_at_gamma_ev": 2.769, "failures": [], "structure_from_the_learned_potential": {"cubic_cell_side_angstrom": 10.883, "positions_angstrom": {"Ga": [[5.087, 6.087, 2.601], [9.335, 9.681, 3.98], [4.975, 6.071, 10.504], [1.725, 1.63, 8.217], [10.794, 6.024, 0.518], [4.914, 5.464, 5.465]], "Ge": [[9.975, 4.531, 5.812], [2.414, 10.687, 0.035], [8.037, 5.152, 9.971], [3.728, 4.232, 8.226], [0.576, 0.483, 5.345], [1.579, 8.708, 4.329], [9.15, 9.164, 7.288], [5.765, 0.349, 4.37], [5.202, 0.872, 10.865], [3.742, 7.393, 7.883]], "O": [[7.178, 1.328, 4.67], [0.728, 7.414, 5.2], [5.723, 10.768, 1.328], [3.368, 9.211, 0.078], [8.911, 3.27, 6.32], [4.594, 1.336, 3.397], [6.075, 9.563, 4.042], [2.091, 7.327, 8.344], [0.293, 2.098, 9.347], [6.115, 2.344, 10.756], [4.875, 0.646, 5.946], [7.639, 8.707, 8.085], [2.171, 3.527, 8.019], [6.886, 6.339, 2.937], [1.084, 10.412, 9.789], [8.79, 8.864, 5.594], [9.025, 5.689, 4.875], [2.163, 3.36, 2.057], [5.639, 10.794, 9.45], [10.291, 2.256, 1.976], [10.369, 8.181, 8.053], [4.449, 7.048, 1.11], [1.567, 1.361, 4.132], [7.757, 3.373, 2.584], [3.932, 5.693, 7.151], [9.489, 10.838, 7.631], [10.517, 5.433, 2.198], [0.899, 7.462, 0.105], [8.769, 3.555, 10.055], [1.371, 9.952, 6.068], [3.634, 3.777, 5.042], [7.112, 8.618, 0.472], [9.035, 7.995, 3.144], [7.521, 5.389, 8.311], [8.93, 10.821, 2.562], [9.012, 6.345, 10.823], [9.736, 0.633, 4.972], [3.461, 1.244, 10.814], [5.082, 7.236, 9.049], [10.7, 5.22, 7.279], [6.269, 4.188, 5.417], [0.326, 9.914, 3.777], [7.16, 1.816, 7.756], [5.005, 3.203, 7.745], [0.4, 4.08, 4.736], [4.783, 4.39, 2.004], [8.482, 0.262, 10.372], [3.715, 4.807, 9.926], [6.201, 6.929, 5.85], [3.228, 0.674, 8.079], [6.546, 5.24, 0.04], [4.212, 6.541, 4.142], [4.127, 8.62, 6.75], [1.818, 10.773, 1.668], [0.871, 1.771, 6.581], [3.191, 9.473, 4.238], [0.653, 4.512, 10.565], [1.568, 7.658, 2.891]], "Zn": [[7.738, 7.335, 4.638], [2.505, 4.062, 0.409], [2.979, 0.289, 3.216], [5.255, 1.086, 7.912], [0.179, 0.578, 2.387], [0.325, 4.065, 8.692], [3.234, 10.36, 6.544], [10.354, 2.925, 0.219], [8.515, 1.761, 3.176], [8.487, 1.298, 6.361], [4.824, 8.33, 4.857], [8.03, 7.273, 1.582], [5.079, 2.613, 5.649], [5.199, 8.916, 0.777], [10.623, 6.757, 3.564], [7.263, 9.687, 9.641], [7.189, 3.749, 7.196], [0.623, 6.984, 7.015], [0.85, 8.489, 9.41], [6.757, 7.072, 7.668], [1.885, 3.035, 5.39], [6.397, 3.575, 1.332], [10.169, 0.395, 9.406], [3.737, 3.216, 3.127], [7.59, 4.645, 3.933], [2.357, 7.978, 1.259], [0.415, 3.758, 2.793], [7.694, 1.908, 9.6], [7.715, 10.376, 1.23]]}}, "structure_relaxed_by_dft": {"cubic_cell_side_angstrom": 10.847, "positions_angstrom": {"Ga": [[5.038, 6.076, 2.597], [9.306, 9.64, 3.958], [4.962, 6.051, 10.476], [1.715, 1.608, 8.214], [10.772, 6.022, 0.522], [4.865, 5.426, 5.442]], "Ge": [[9.939, 4.522, 5.803], [2.407, 10.673, 0.014], [8.023, 5.149, 9.93], [3.714, 4.21, 8.195], [0.573, 0.471, 5.325], [1.594, 8.661, 4.318], [9.119, 9.132, 7.262], [5.755, 0.335, 4.33], [5.181, 0.893, 10.842], [3.734, 7.381, 7.873]], "O": [[7.154, 1.332, 4.652], [0.745, 7.362, 5.193], [5.693, 10.743, 1.342], [3.361, 9.197, 0.035], [8.879, 3.255, 6.303], [4.586, 1.34, 3.37], [6.082, 9.512, 3.994], [2.085, 7.3, 8.345], [0.287, 2.102, 9.354], [6.093, 2.366, 10.714], [4.868, 0.618, 5.914], [7.593, 8.688, 8.038], [2.155, 3.507, 7.973], [6.844, 6.325, 2.923], [1.083, 10.409, 9.718], [8.762, 8.822, 5.569], [8.998, 5.686, 4.86], [2.146, 3.316, 2.05], [5.608, 10.758, 9.434], [10.253, 2.238, 1.989], [10.323, 8.139, 8.039], [4.403, 7.044, 1.104], [1.591, 1.365, 4.146], [7.746, 3.372, 2.573], [3.917, 5.683, 7.137], [9.468, 10.807, 7.599], [10.469, 5.398, 2.193], [0.885, 7.485, 0.123], [8.762, 3.553, 10.02], [1.37, 9.897, 6.052], [3.627, 3.765, 5.043], [7.079, 8.581, 0.457], [9.013, 7.957, 3.115], [7.483, 5.369, 8.273], [8.911, 10.78, 2.538], [8.999, 6.352, 10.767], [9.694, 0.634, 4.938], [3.439, 1.284, 10.783], [5.084, 7.224, 9.029], [10.647, 5.208, 7.279], [6.251, 4.173, 5.392], [0.338, 9.877, 3.773], [7.142, 1.792, 7.731], [5.004, 3.189, 7.711], [0.412, 4.075, 4.74], [4.731, 4.38, 1.97], [8.447, 0.261, 10.349], [3.712, 4.781, 9.896], [6.164, 6.905, 5.814], [3.234, 0.665, 8.067], [6.544, 5.24, 0.057], [4.151, 6.523, 4.132], [4.119, 8.597, 6.729], [1.803, 10.736, 1.647], [0.843, 1.743, 6.585], [3.202, 9.445, 4.218], [0.671, 4.512, 10.533], [1.571, 7.623, 2.869]], "Zn": [[7.702, 7.317, 4.61], [2.514, 4.04, 0.415], [2.963, 0.298, 3.193], [5.247, 1.071, 7.884], [0.14, 0.528, 2.336], [0.293, 4.036, 8.673], [3.227, 10.335, 6.512], [10.341, 2.937, 0.249], [8.516, 1.766, 3.182], [8.463, 1.292, 6.343], [4.827, 8.294, 4.846], [8.008, 7.233, 1.561], [5.086, 2.584, 5.614], [5.175, 8.896, 0.756], [10.594, 6.715, 3.566], [7.233, 9.656, 9.598], [7.147, 3.731, 7.175], [0.635, 6.952, 7.008], [0.842, 8.482, 9.373], [6.726, 7.049, 7.628], [1.883, 3.026, 5.421], [6.379, 3.581, 1.337], [10.121, 0.398, 9.387], [3.711, 3.197, 3.122], [7.56, 4.64, 3.924], [2.386, 7.938, 1.244], [0.421, 3.731, 2.811], [7.678, 1.916, 9.572], [7.68, 10.322, 1.234]]}}, "run_times": ["r²SCAN response to a field in our DFT code, 4 runs (101 to 103 atoms): 28 to 30 s each on one H100."]}